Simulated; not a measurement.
{"formula": "BiHP4O12", "space_group": "P-1", "property": "surface energy and band edges", "of": {"face": "(0 1 1)", "termination": "Bi, with H at 0.45 Å beneath it as cut"}, "method": {"name": "r²SCAN on a slab", "program": "dft"}, "notes": ["The cut breaks 6.4 Bi–O (2.33 to 2.54 Å) bonds per nm², besides 2.1 H···O (1.85 Å) hydrogen bonds, for the two new faces together.", "The slab is bare and stoichiometric. A learned potential (PET-OMat) chose its cut and starting positions, from which r²SCAN relaxed it.", "The values leave out spin–orbit coupling.", "The remaining notes are on the crystal's structure and ground state.", "With spin–orbit coupling a gap in r²SCAN is usually too narrow, so it needn't be nearer the real one than the gap without."], "caution": "Some of these results are doubtful; see the notes after them.", "structure": {"cell": {"a": 7.106, "b": 8.645, "c": 8.877, "alpha": 98.75, "beta": 112.02, "gamma": 107.86}, "sites": [["Bi", "2i", 0.0966, 0.2636, 0.261], ["H", "2i", 0.482, 0.8579, 0.7583], ["P", "2i", 0.0795, 0.3855, 0.6599], ["P", "2i", 0.2073, 0.1921, 0.893], ["P", "2i", 0.3884, 0.7104, 0.42], ["P", "2i", 0.4304, 0.8708, 0.1591], ["O", "2i", 0.0416, 0.0305, 0.7563], ["O", "2i", 0.1125, 0.5678, 0.696], ["O", "2i", 0.1734, 0.3156, 0.5547], ["O", "2i", 0.1709, 0.3526, 0.8421], ["O", "2i", 0.1793, 0.7372, 0.4252], ["O", "2i", 0.1927, 0.8009, 0.0421], ["O", "2i", 0.2414, 0.2122, 0.0716], ["O", "2i", 0.3226, 0.5407, 0.3012], ["O", "2i", 0.4331, 0.9385, 0.8092], ["O", "2i", 0.4429, 0.2393, 0.3985], ["O", "2i", 0.4494, 0.2286, 0.9026], ["O", "2i", 0.4783, 0.8585, 0.3452]], "relaxed_in": "r²SCAN", "starting_structure": "a measured one from the Crystallography Open Database", "slab": {"atoms": 108, "thickness_A": 14.6, "surface_cell": {"a": 7.11, "b": 13.3, "gamma": 87.1}}}, "values": {"surface_energy_J_per_m2": null, "ionisation_energy_eV": null, "electron_affinity_eV": null}, "ground_state": {"method": "r²SCAN", "program": "dft", "energy_above_hull_meV_per_atom": 0, "magnetic_order": "none"}, "notes_on_the_results": {"notes": ["More than 3.5 Å below the face, neighbouring atoms move 0.5 Å against each other as the slab relaxes, so it may no longer be a piece of this crystal. So its figures are unreliable, and none is given as a value.", "The remaining notes are on the crystal's structure and ground state.", "Without spin–orbit coupling, a wide gap in r²SCAN of an oxide of Bi is typically within about 10% of the measured edge of absorption."], "on_the_method": {"known_error": "None applies, since it gives no value."}}, "run_times": {"this_property": ["The learned potential PET-OMat, first guess at the structure, which DFT may not use (36 atoms): 12 s on 4 vCPUs (Intel Xeon).", "The learned potential PET-OMat, screening and relaxations of candidate slabs, 4 runs: from 3.0 min (at most 128 atoms, 1 face) to 19 min (at most 128 atoms, 14 faces) on 16 vCPUs (AMD EPYC), summing to 36 min.", "r²SCAN relaxation in a fixed cell, 5 runs (6 k-points, cell with vacuum): from 72 s (72 atoms, 11 steps) to 3.8 min (108 atoms, 12 steps) on 16 vCPUs (Intel Xeon), summing to 10 min.", "r²SCAN single point, 10 runs: from 8 s (36 atoms, 30 k-points) to 50 s (108 atoms, 6 k-points, cell with vacuum) on 16 vCPUs (Intel Xeon), summing to 5.0 min.", "r²SCAN single point with band energies, 3 runs: from 13 s (36 atoms, 3×3×3 k-mesh, bands at 1 k-point) to 1.8 min (108 atoms, 9 k-points, bands at 20 k-points, cell with vacuum) on 16 vCPUs (Intel Xeon), summing to 3.6 min.", "r²SCAN single point with band energies (36 atoms, 12 k-points, bands at 1 k-point): 18 s on 4 vCPUs (Intel Xeon).", "HSE06 single point with band energies (36 atoms, 12 k-points, bands at 2 k-points): 51 s on 16 vCPUs (Intel Xeon).", "HSE06 single point, 2 runs (72 atoms, 4 k-points, cell with vacuum): 71 s to 2.4 min each on 16 vCPUs (Intel Xeon).", "Together these used 16 vCPU-hours.", "These runs were for 3 cuts of its faces together."]}}